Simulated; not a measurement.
{"formula": "V2Ni3B2", "space_group": "Cmmm", "property": "plasma frequency and Fermi velocity", "method": {"name": "r²SCAN", "program": "The DFT code and BoltzTraP2 26.3.1", "known_error": "In our tests on 28 metals, its plasma frequencies missed the measured ones by 13% in the median and were mostly too high, most of all in the magnets Fe and FeSn, at 1.7 and 2.6 times the measured."}, "notes": ["BoltzTraP2 interpolated the bands from 1296 irreducible k-points. The sums over the Fermi surface are at 300 K, without spin–orbit coupling. The plasma frequency is Drude's, unscreened. All electrons are taken to have one mean free path λ, which isn't calculated. Correlations that make electrons heavier are left out."], "structure": {"cell": {"a": 2.926, "b": 15.192, "c": 3.035}, "sites": [["V", "4i", 0, 0.1721, 0], ["Ni", "2a", 0, 0, 0], ["Ni", "4j", 0, 0.4193, 0.5], ["B", "4j", 0, 0.2807, 0.5]], "relaxed_in": "r²SCAN", "starting_structure": "a calculated one from the Alexandria database"}, "values": {"plasma_frequency_eV": 3.62, "rms_fermi_velocity_1e5_m_per_s": 2.47, "resistivity_times_mean_free_path_1e-16_ohm_m2": 10.1, "lowest_plasma_frequency_eV": 2.35, "highest_plasma_frequency_eV": 4.14, "resistivity_times_mean_free_path_along_best_axis_1e-16_ohm_m2": 7.71, "resistivity_times_mean_free_path_along_worst_axis_1e-16_ohm_m2": 21.7}, "ground_state": {"method": "r²SCAN", "program": "dft", "energy_above_hull_meV_per_atom": 82, "magnetic_order": "none"}, "notes_on_the_results": {"notes": ["The plasma frequency is 4.14 eV along a, 4.10 along c and 2.35 along b, with a root mean square of 3.62. On their own k-mesh, these sums have 0.80 states per eV and atom at the Fermi level.", "The resistivity times λ is 7.71 × 10⁻¹⁶ Ω m² along a, 8.19 along c and 21.7 along b, with a harmonic mean of 10.1."]}, "run_times": {"this_property": ["r²SCAN single point with band energies, 3 runs (7 atoms, 640 k-points): from 10 s (bands at 238 k-points) to 14 s (bands at 320 k-points) on 4 vCPUs (AMD EPYC), summing to 37 s.", "r²SCAN single point with band energies, 2 runs (7 atoms, 640 k-points): 7 s (bands at 507 k-points) and 11 s (bands at 1,296 k-points) on 16 vCPUs.", "BoltzTraP2, band interpolation and Boltzmann transport, 3 runs (7 atoms): from 5 s (7 bands, 238 irreducible k-points) to 12 s (9 bands, 1,296 irreducible k-points) on 4 vCPUs (Intel Xeon), summing to 23 s.", "Together these used 8.8 vCPU-minutes."]}}